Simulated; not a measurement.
{"formula": "BaY2CuO5", "space_group": "Pnma", "property": "the electronic and static permittivities, Born charges and optical vibrations at Γ", "method": {"name": "the dielectric response, starting from the crystal as relaxed in r²SCAN+rVV10", "program": "our DFT code", "run_in": "r²SCAN+rVV10, with HSE06's ε∞", "as_run": ["Our DFT code calculated the vibrations at Γ and the Born charges in r²SCAN+rVV10, from the forces and the Berry phases with atoms moved, for the relaxed crystal, in its magnetic order and averaged over that order's domains. Perturbation theory here doesn't take that functional with spin, so the electronic permittivity is HSE06's, on the same structure. In our tests HSE06's electronic permittivity was 5% below the measured one in MnO, and 7 to 25% below PBEsol+U's in four oxides."], "by_quantity": ["birefringence: HSE06, on the structure from r²SCAN+rVV10, of the electrons alone, at long wavelengths; in size", "electronic permittivity: HSE06, on the structure from r²SCAN+rVV10", "refractive index: HSE06, on the structure from r²SCAN+rVV10, of the electrons alone, at long wavelengths"], "in_general": "Perturbation theory gives the electronic permittivity and, except in most magnets, the Born charges. Where it can't take the ground state's functional, another stands in. Harmonic vibrations give the ions' part. Against measurements, r²SCAN's electronic permittivity was typically 5% off (HSE06's 2%), at worst 31% high or 66% low, and the top frequency 3%. Across 120 crystals, r²SCAN's static permittivity was typically 4% off below 20, and 21% above. Our DFT code gives the electrons' response and force constants. A repeat uses VASP. Our own scripts take slopes where runs give only forces or Berry phases, impose symmetry and sum rules, find the modes, and apply Gonze and Lee's formulas."}, "notes": ["Our DFT code calculated the vibrations at Γ and the Born charges in r²SCAN+rVV10, from the forces and the Berry phases with atoms moved, for the relaxed crystal, in its magnetic order and averaged over that order's domains. Perturbation theory here doesn't take that functional with spin, so the electronic permittivity is HSE06's, on the same structure. In our tests HSE06's electronic permittivity was 5% below the measured one in MnO, and 7 to 25% below PBEsol+U's in four oxides."], "structure": {"cell": {"a": 12.124, "b": 5.645, "c": 7.115}, "sites": [["Ba", "4c", 0.095, 0.25, 0.0692], ["Y", "4c", 0.2118, 0.25, 0.6155], ["Y", "4c", 0.4257, 0.25, 0.8966], ["Cu", "4c", 0.3395, 0.25, 0.2846], ["O", "4c", 0.3997, 0.25, 0.5809], ["O", "8d", 0.067, 0.5073, 0.6662], ["O", "8d", 0.2277, 0.0049, 0.3555]], "relaxed_in": "r²SCAN+rVV10", "starting_structure": "a measured one from the Crystallography Open Database"}, "values": {"electronic_permittivity": "4.19 (in HSE06, on the structure from r²SCAN+rVV10)", "static_permittivity": 16.7, "refractive_index": "2.048 (in HSE06, on the structure from r²SCAN+rVV10)", "birefringence": "0.054 (in HSE06, on the structure from r²SCAN+rVV10)", "lowest_optical_vibration_at_Γ_in_cm⁻¹": "71 (in r²SCAN+rVV10)", "highest_vibration_at_Γ_without_the_longitudinal_shift_in_cm⁻¹": "610 (in r²SCAN+rVV10)", "highest_vibration_at_Γ_with_the_longitudinal_shift_in_cm⁻¹": 622}, "notes_on_the_results": {"notes": ["Electronic permittivity ε∞, with the ions held: 4.28 along a, 4.24 along b and 4.06 along c, with a mean of 4.19. Well below the gap and above the vibrations, the mean gives a refractive index of 2.048, and the birefringence is 0.054.", "Born charges in e, as means over directions, with their range over an element's sites: Ba +2.79, Y +3.67 to +4.05, Cu +1.61, O −2.62 to −2.36.", "Static permittivity, with the ions free and the cell held: 15.9 along a, 16.7 along b and 17.6 along c, with a mean of 16.7. Of the 12.5 that the ions add to the mean, 1.72 comes from the vibration at 310 cm⁻¹ (kinetic energy 72% O and 22% Y), 1.11 from that at 226 cm⁻¹ (53% O, 28% Y and 19% Cu) and 1.09 from that at 103 cm⁻¹ (62% Ba, 18% O and 11% Y). The lowest vibration that adds 0.1 or more is at 101 cm⁻¹ (85% Ba), and adds 0.61. The polar vibrations' mean frequency, weighted by what each adds and taken over inverse squares, is 175 cm⁻¹.", "Optical vibrations at Γ, without the longitudinal shift, run from 71 to 610 cm⁻¹, and number 105. The lowest one's kinetic energy is 77% Ba and 15% Y, and the highest one's 100% O. With the field that a long polar wave brings, the highest frequency in any direction is 622 cm⁻¹, and that vibration's kinetic energy is 92% O.", "For comparison, the crystal was relaxed again and calculated wholly in PBEsol, with a U of 7 eV on Cu, without dispersion forces. Its volume there is 0.6% smaller. That gives a mean electronic permittivity of 5.19 and a static one of 19.7, with the lowest vibration at 65 cm⁻¹."]}, "run_times": {"this_calculation": ["Our DFT code, r²SCAN+rVV10 finite-difference Γ-point phonons with their ground state (72 atoms, 16 k-points, spin-polarised): 14 h on 16 vCPUs (Intel Xeon).", "Our DFT code, r²SCAN+rVV10 single point with Berry-phase polarisation, 55 runs (72 atoms, 48 k-points, spin-polarised): 22 to 67 min each on 16 vCPUs, summing to 34 h.", "Our DFT code, HSE06 single point (72 atoms, 8 k-points, spin-polarised): 3.5 min on 16 vCPUs (Intel Xeon).", "Our DFT code, HSE06 DFPT permittivity and Born charges with their ground state (72 atoms, 8 k-points, spin-polarised): 5.4 h on 32 vCPUs (AMD EPYC).", "Our DFT code, PBEsol+U single point, 3 runs (72 atoms, spin-polarised): from 28 s (16 k-points) to 89 s (48 k-points) on 16 vCPUs, summing to 2.5 min.", "Our DFT code, PBEsol+U search for the lowest filling of the orbitals (72 atoms, 4 k-points, spin-polarised, light settings): 61 s on 4 vCPUs (Intel Xeon).", "Our DFT code, PBEsol+U relaxation (72 atoms, 16 k-points, spin-polarised, 6 steps): 67 s on 16 vCPUs (Intel Xeon).", "Our DFT code, PBEsol+U single point with band energies, 3 runs (72 atoms, 48 k-points, spin-polarised): from 1.9 min (bands at 27 k-points) to 4.9 min (bands at 11 k-points) on 16 vCPUs, summing to 9.7 min.", "Our DFT code, PBEsol+U DFPT Γ-point phonons, permittivity and Born charges with their ground state (72 atoms, 16 k-points, 128-point k-mesh for the field's response in a reduced basis, spin-polarised): 3.7 h on 32 vCPUs (AMD EPYC).", "Together these used 1070 vCPU-hours."]}}